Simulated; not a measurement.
{"reaction": "[Ce(C₆H₄O₂)₂(H₂O)₄]⁻ ⇌ [Ce(C₆H₄O₂)₂(OH)(H₂O)]²⁻ + 2 H₂O + H⁺", "what": "Loss of a proton from Ce(III) with 2 × catecholate, at a net charge of −1", "ligand": {"name": "catecholate", "as_a_neutral_molecule": "C₆H₆O₂", "SMILES_without_its_movable_protons,_and_with_its_donors_numbered": "[O-:1]c1ccccc1[O-:2]"}, "about": "An equilibrium in water at 25 °C and infinite dilution, of the sort that decides what wet etches, cleans and polishes dissolve and keep in solution. A complex here has one central atom, and is given in its lowest form found, with whatever number of bound waters that has. Ions and ligands are crossed to fill series, so many of these species would really precipitate, polymerise or react further, or form too slowly to be seen, and none of that is considered.", "series": ["Loss of a proton from M(III) with 2 × catecholate, at a net charge of −1", "Loss of a proton from Ce(III) with 2 × L, at a net charge of −1", "Loss of a proton from Ce(III) with n × catecholate, at a net charge of +3 − 2n", "Loss of a proton from Ce(III) with 2 × catecholate, at a net charge of q"], "method": {"solvent": "There are two models of the water, both inside a continuum. The fuller one gives each solute 12 explicit outer waters, beyond any that are bound to its centre. The other has no outer waters. The continuum has no hydrogen bonds, and hydrates small or highly charged ions too weakly, so without outer waters a reaction that neutralises charge is often too favourable by many powers of ten.", "structures": "The learned potential OrbMol-v2, with a cheap continuum and corrections from DFT, searched the number of bound waters, the donors, the protons' places, the shape and the conformation. The lowest forms were then relaxed in B3LYP-D4 by PySCF, in C-PCM water with SMD's radii, with def2-SVP on H to F, def2-TZVP on heavier atoms (less the main groups' f functions), and diffuse functions on N, chalcogens and halogens. They were ranked by their free energy in ωB97M-V, the main method, less 8 kJ/mol for each bound water, which is our estimate of its gain from outer waters. The lowest was given outer waters, as were any close second and any likely form with one or two more bound waters, which may last only among outer ones. The lowest of those was then taken, by that method and the potential's vibrations, or by DFT's own where those were in doubt. It's used in every method. The model with no outer waters uses the form from which that cluster was begun, which needn't be its own lowest. Except under its clusters, a species is described below as it is with no outer waters.", "outer_waters": "The learned potential searched about 250 arrangements of the outer waters on that form, and B3LYP-D4 relaxed the whole of the likeliest cluster in which the solute keeps its protons and ligands. Its vibrations are from one-sided differences of DFT's forces, less the potential's estimate of their anharmonic error. A solute X has the chemical potential of X(H₂O)₁₂, less that of (H₂O)₁₂ at a twelfth of the liquid's concentration. One minimum so stands for the liquid's many arrangements. Bound waters may come off as it relaxes, which leaves more than 12 outer ones, and those further ones are subtracted at water's own chemical potential. The solute's conformation isn't searched again among the waters, so it may keep an inner hydrogen bond that they would really open. A free ligand, or an ion with only water's ligands, usually has the mean of two or three independent searches. Any CCSD(T) value with outer waters is ωB97M-V's, plus what CCSD(T) changes in the reaction without them, in which each proton is for this counted as H₃O⁺ less H₂O. There is none if a species has another form among the waters.", "free_energies": "All methods share the terms for nuclear motion: a rigid rotor with B3LYP-D4's unscaled harmonic vibrations, from differences of its forces, with Grimme's free-rotor entropy for modes under about 100 cm⁻¹. Small imaginary wavenumbers, which waters' nearly free turns often give, count as real. The terms include the spin's multiplicity and the symmetry number, which for a complex and its clusters is that of its donors on the nearest ideal polyhedron, halved if it's chiral and its ligand isn't. A linear complex has the whole molecule's, if that is larger. Other forms, conformers and orbital degeneracy aren't counted. Solutes are at 1 mol/L, and water is the pure liquid.", "stand_ins": "So it searched again, with a closed-shell element standing in for the centre, for the forms and outer waters of [Ce(C₆H₄O₂)₂(H₂O)₄]⁻, and for the forms and outer waters of [Ce(C₆H₄O₂)₂(OH)(H₂O)]²⁻. DFT relaxed both results with the real element, and the second was taken if it was clearly lower or a new form.", "energies": "Final energies are single points by PySCF, in the def2-TZVPD basis with density fitting, in SMD's continuum of water at 25 °C, with SMD18's radii for Br and I and at least 2 Å for each metal. Elements past Kr have def2's scalar-relativistic core potentials, and there is no other relativity, no spin–orbit coupling and no counterpoise correction. The second continuum is C-PCM, with 1.2 times the van der Waals radii (1.32 Å for H, and at least 2.4 Å for metals) and no surface tensions. The values in a vacuum are on the same structures. There most ions with two or more negative charges don't bind their last electrons, which only the basis holds in. Ce has def2-TZVP, with no diffuse functions. Open shells are unrestricted. Several fillings of the centre's open shell were tried where its levels lie close. ", "water": "With outer waters, a water molecule's chemical potential is the step from (H₂O)₁₂ to (H₂O)₁₃, by the means of about 16 searches of each. Without them, it's that of one molecule in the continuum, at 55.34 mol/L.", "protons": "With outer waters, the proton's chemical potential is calculated, as the step from (H₂O)₁₂ to H⁺(H₂O)₁₂. Without them it isn't calculated: its hydration free energy is −1112.5 kJ/mol, which Tissandier and colleagues derived from measurements (as given by Kelly, Cramer and Truhlar, J. Phys. Chem. B 111, 408).", "properties": "Charges, spins and Wiberg's bond orders are of ωB97M-V's orbitals in SMD, in intrinsic atomic orbitals that are built on the free atoms' Hartree–Fock orbitals. The frontier levels are that calculation's too, where the lowest empty one is often a diffuse state, and the dipole is about the centre of mass.", "tests": "Of 464 species that were searched again with twice the starts, 13 came out over 14 kJ/mol lower with outer waters, which is 2.5 powers of ten in a constant, and 13 as much higher. The largest fall was 25 kJ/mol. Of 925 searches of outer waters on ions that had several, 1 ended over 25 kJ/mol above their middle one, or the lower of two. Such a stray is left out, but wouldn't be noticed in a complex with a ligand, which nearly always has only one. In 189 reactions with no outer waters, ωB97M-V/def2-QZVPPD was 2.9 kJ/mol from the main method on average (4.2% of their free energies' mean size). In 189 reactions with no outer waters, ωB97M-V by Psi4 was 0.9 kJ/mol from the main method on average (1.3% of their free energies' mean size).", "runs": "The runs below include those on rival forms, whose warnings needn't apply to the forms that are used."}, "results": [{"model": "with 12 outer waters", "equation": "[Ce(C₆H₄O₂)₂(H₂O)₄]⁻ ⇌ [Ce(C₆H₄O₂)₂(OH)(H₂O)]²⁻ + 2 H₂O + H⁺", "known_error": "Against 183 pKa values of complexes and oxoacids that were measured, or follow from measured constants, ωB97M-V's values with 12 outer waters were 1.6 powers of ten off on average (26% of their mean size), with a mean error of −0.3. The other methods' average misses were: PBE0-D3(BJ) 2.2, r²SCAN-D4 2.6, CCSD(T) 2.1 (on 81). Between like-charged cases that differ only in the ion or the ligand, the 1548 changes were off by 55% of their measured mean size, and 90% of the 1221 of a power of ten or more had the right sign. Within one oxidation state, the 563 changes were off by 80% of their measured mean size, and 85% of the 362 of a power of ten or more had the right sign. The check of ωB97M-V, whose marks were 2 powers of ten, 50% and 85%, was missed. For the 29 with this case's charges, the mean error was +0.0, with a standard deviation of 1.6. Too few have this ion or this ligand to give an error for those.", "scatter": "Independent searches of one solute's outer waters scatter by about 6 kJ/mol, which here is a standard deviation of about 1.4 in the value.", "pKa": {"ωB97M-V": 14.6, "PBE0-D3(BJ)": 9.6, "r²SCAN-D4": 11.1}, "agreement": "The 3 methods agree in sign, and span 5.0, or 34% of ωB97M-V's value. They share the structures and the model of the water, whose errors aren't in that spread."}, {"model": "with no outer waters", "equation": "[Ce(C₆H₄O₂)₂(H₂O)₄]⁻ ⇌ [Ce(C₆H₄O₂)₂(OH)(H₂O)]²⁻ + 2 H₂O + H⁺", "known_error": "Against 184 pKa values of complexes and oxoacids that were measured, or follow from measured constants, ωB97M-V's values with no outer waters were 3.7 powers of ten off on average (61% of their mean size), with a mean error of −1.6. The other methods' average misses were: PBE0-D3(BJ) 3.7, r²SCAN-D4 3.6, LC-ωPBE-D3(BJ) 3.8, CCSD(T) 4.3 (on 98). Between like-charged cases that differ only in the ion or the ligand, the 1583 changes were off by 91% of their measured mean size, and 87% of the 1256 of a power of ten or more had the right sign. Within one oxidation state, the 564 changes were off by 118% of their measured mean size, and 85% of the 363 of a power of ten or more had the right sign. The check of ωB97M-V, whose marks were 2 powers of ten, 50% and 85%, was missed. For the 29 with this case's charges, the mean error was +2.8, with a standard deviation of 2.9. Too few have this ion or this ligand to give an error for those.", "pKa": {"ωB97M-V": 11.5, "PBE0-D3(BJ)": 12.8, "r²SCAN-D4": 12.9, "LC-ωPBE-D3(BJ)": 12.8}, "agreement": "The 4 methods agree in sign, and span 1.4, or 12% of ωB97M-V's value. They share the structures and the model of the water, whose errors aren't in that spread.", "in_another_continuum": {"ωB97M-V in C-PCM": 13.9}}], "free_energy's_parts_kJ_per_mol": {"ωB97M-V energy in a vacuum": 1757.0, "ωB97M-V SMD solvation": -460.5, "the protons' cited hydration": -1112.5, "B3LYP-D4 nuclear motion, with spin and symmetry": -118.1, "total with no outer waters": 65.9, "ωB97M-V change to the model with outer waters": 17.3, "total with 12 outer waters": 83.2}, "species": [{"species": "[Ce(C₆H₄O₂)₂(H₂O)₄]⁻", "spin": "doublet", "spins_tried": ["doublet"], "ωB97M-V_⟨S²⟩": 0.751, "coordination_number": 8, "shape": "distorted dodecahedral", "bonds_to_the_centre": [{"donor": "phenolic O of C₆H₄O₂", "B3LYP-D4_lengths_Å": [2.338, 2.341, 2.493, 2.499], "ωB97M-V_bond_orders": [0.6, 0.59, 0.41, 0.4]}, {"donor": "H₂O", "B3LYP-D4_lengths_Å": [2.683, 2.69, 2.829, 2.843], "ωB97M-V_bond_orders": [0.23, 0.23, 0.17, 0.17]}], "ωB97M-V_charges_e": {"Ce": 1.33, "C₆H₄O₂, on average": -1.29, "H₂O, on average": 0.07}, "ωB97M-V_spin_on_the_centre": 1.01, "most_positive_proton": {"on": "O", "ωB97M-V_charge_e": 0.421, "B3LYP-D4_bond_length_Å": 0.97}, "ωB97M-V_levels_eV": {"highest filled": -7.055, "lowest empty": 0.542}, "ωB97M-V_dipole_D": 10.22, "ωB97M-V_SMD_solvation_energy_kJ_per_mol": -318.6, "B3LYP-D4_zero_point_energy_kJ_per_mol": 699.4, "symmetry_number": 1.0, "searched": {"relaxations by the learned potential": 672, "constitutions ranked by DFT": 104, "forms that DFT began to relax": 30}, "other_forms": [{"form": "[Ce(C₆H₄O₂)₂(H₂O)₃]⁻", "spin": "doublet", "shape": "capped trigonal prismatic", "donors": {"phenolic O of C₆H₄O₂": 4, "H₂O": 3}, "free_energy_above_it_with_no_outer_waters_kJ_per_mol": {"ωB97M-V": -6.2, "PBE0-D3(BJ)": -10.6, "r²SCAN-D4": -5.2, "LC-ωPBE-D3(BJ)": -11.8}}, {"form": "[Ce(C₆H₄O₂)₂(H₂O)₂]⁻", "spin": "doublet", "shape": "pentagonal pyramidal", "donors": {"phenolic O of C₆H₄O₂": 4, "H₂O": 2}, "free_energy_above_it_with_no_outer_waters_kJ_per_mol": {"ωB97M-V": -0.6, "PBE0-D3(BJ)": -6.8, "r²SCAN-D4": 1.4, "LC-ωPBE-D3(BJ)": -9.4}}], "B3LYP-D4_harmonic_wavenumbers_cm⁻¹": "10 30 35 39 42 61 66 68 74 88 90 95 103 132 139 173 175 192 193 199 208 220 227 245 256 267 270 312 315 341 346 394 407 424 437 479 480 516 520 571 584 585 587 588 594 607 612 753 754 759 762 767 768 800 806 865 866 873 875 933 934 974 974 1042 1043 1104 1104 1140 1141 1223 1224 1278 1282 1282 1286 1350 1350 1465 1466 1509 1512 1566 1570 1574 1594 1607 1607 1614 1614 3153 3153 3158 3158 3169 3169 3182 3182 3345 3350 3612 3643 3813 3815 3816 3816", "B3LYP-D4_atoms_Å": "Ce 0.000 0.000 0.000; O 0.090 -1.987 1.503; C -1.077 -2.616 1.704; C -1.229 -3.691 2.592; C -2.473 -4.325 2.758; C -3.580 -3.887 2.028; C -3.447 -2.811 1.133; C -2.215 -2.163 0.954; O -2.044 -1.136 0.114; H -0.354 -4.028 3.157; H -2.567 -5.161 3.458; H -4.551 -4.374 2.150; H -4.309 -2.460 0.557; O -0.983 2.132 -0.856; C -1.449 2.971 0.081; C -2.125 4.163 -0.217; C -2.586 5.013 0.804; C -2.370 4.673 2.141; C -1.694 3.483 2.461; C -1.227 2.620 1.456; O -0.582 1.477 1.716; H -2.287 4.420 -1.269; H -3.111 5.937 0.545; H -2.724 5.327 2.943; H -1.520 3.207 3.506; O 1.179 -2.421 -0.913; O -0.556 0.146 -2.628; O 1.686 2.041 -0.996; O 2.280 -0.390 1.360; H 1.855 -1.102 1.878; H 0.560 -2.894 -1.490; H -1.004 0.999 -2.458; H 2.030 1.877 -1.886; H 2.476 0.312 2.000; H -1.257 -0.460 -2.914; H 0.760 2.369 -1.128; H 0.854 -2.593 0.007", "forms_compared_with_outer_waters": {"about": "Each is from its own search, and as DFT left it. Their free energies are by ωB97M-V and the learned potential's vibrations, and are unsure by about 10 kJ/mol. ", "forms": [{"form": "[Ce(C₆H₄O₂)₂(H₂O)₄]⁻", "spin": "doublet", "shape": "square antiprismatic", "donors": {"phenolic O of C₆H₄O₂": 4, "H₂O": 4}, "free_energy_kJ_per_mol": 0}, {"form": "[Ce(C₆H₄O₂)₂(H₂O)₄]⁻", "spin": "doublet", "shape": "dodecahedral", "donors": {"phenolic O of C₆H₄O₂": 4, "H₂O": 4}, "free_energy_kJ_per_mol": 18}, {"form": "[Ce(C₆H₄O₂)₂(H₂O)₂]⁻", "spin": "doublet", "shape": "trigonal prismatic", "donors": {"phenolic O of C₆H₄O₂": 4, "H₂O": 2}, "free_energy_kJ_per_mol": 26}]}, "its_clusters_with_outer_waters": [{"hydrogen_bonds_given_to_the_outer_waters": 7, "hydrogen_bonds_taken_from_them": 10, "ωB97M-V_charge_on_them_e": -0.41, "B3LYP-D4_bonds_to_the_centre_Å": {"phenolic O of C₆H₄O₂": [2.428, 2.43, 2.485, 2.491], "H₂O": [2.644, 2.662, 2.734, 2.759]}, "ωB97M-V_chemical_potential_less_that_with_no_outer_waters_kJ_per_mol": -71.6}], "the_first_cluster's_B3LYP-D4_atoms_Å": "Ce 0.000 0.000 0.000; O -0.183 -2.201 1.139; C -1.430 -2.568 1.475; C -1.707 -3.533 2.455; C -3.033 -3.870 2.778; C -4.090 -3.244 2.115; C -3.829 -2.279 1.129; C -2.513 -1.924 0.802; O -2.208 -1.006 -0.135; H -0.870 -4.019 2.964; H -3.228 -4.621 3.548; H -5.125 -3.501 2.360; H -4.651 -1.786 0.605; O -1.134 2.187 -0.374; C -1.739 2.769 0.670; C -2.514 3.933 0.559; C -3.126 4.501 1.688; C -2.964 3.909 2.942; C -2.190 2.744 3.071; C -1.578 2.162 1.952; O -0.820 1.050 2.030; H -2.632 4.392 -0.427; H -3.727 5.408 1.579; H -3.435 4.347 3.826; H -2.053 2.273 4.048; O 0.482 -3.455 -1.205; O -0.402 0.237 -2.603; O 1.568 2.183 -0.624; O 2.186 -0.122 1.514; H 2.160 -0.987 1.994; H -0.324 -3.232 -1.720; H -0.988 1.002 -2.797; H 1.897 1.971 -1.523; H 2.056 0.549 2.224; H 0.464 0.504 -2.974; H 0.679 2.586 -0.732; H 0.270 -3.097 -0.306; O 2.011 -1.199 -1.413; H 1.618 -2.105 -1.469; H 2.865 -1.265 -0.930; O -4.317 0.591 -0.817; H -4.245 0.714 -1.788; H -3.546 0.017 -0.576; O 4.351 -0.812 0.038; H 4.790 -0.077 -0.416; H 3.702 -0.389 0.649; O -1.894 2.582 -2.794; H -1.398 3.310 -3.195; H -1.629 2.549 -1.813; O 0.991 -0.849 4.979; H 0.036 -0.790 4.736; H 1.351 -1.480 4.319; O -1.987 -2.565 -2.314; H -2.625 -3.275 -2.144; H -2.091 -1.937 -1.542; O 2.700 3.298 1.713; H 2.358 2.915 0.878; H 2.312 2.738 2.413; O 2.269 0.942 -3.036; H 2.886 0.946 -3.782; H 2.363 0.065 -2.592; O 1.333 1.549 3.535; H 0.486 1.406 3.027; H 1.345 0.798 4.171; O -1.599 -0.592 4.019; H -1.780 -1.451 3.600; H -1.341 0.004 3.262; O -4.023 1.041 -3.593; H -3.273 1.649 -3.404; H -3.600 0.231 -3.963; O -2.828 -1.274 -4.581; H -2.490 -1.744 -3.778; H -2.032 -1.035 -5.080; O 1.762 -2.471 2.815; H 0.969 -2.505 2.185; H 2.275 -3.278 2.668"}, {"species": "[Ce(C₆H₄O₂)₂(OH)(H₂O)]²⁻", "spin": "doublet", "spins_tried": ["doublet"], "ωB97M-V_⟨S²⟩": 0.751, "coordination_number": 6, "shape": "irregular, and nearest to trigonal prismatic", "opposite_each_other": ["H₂O and phenolic O of C₆H₄O₂"], "bonds_to_the_centre": [{"donor": "phenolic O of C₆H₄O₂", "B3LYP-D4_lengths_Å": [2.379, 2.394, 2.414, 2.496], "ωB97M-V_bond_orders": [0.55, 0.52, 0.49, 0.39]}, {"donor": "OH", "B3LYP-D4_lengths_Å": [2.32], "ωB97M-V_bond_orders": [0.69]}, {"donor": "H₂O", "B3LYP-D4_lengths_Å": [2.833], "ωB97M-V_bond_orders": [0.17]}], "ωB97M-V_charges_e": {"Ce": 1.33, "C₆H₄O₂, on average": -1.37, "H₂O": 0.01, "OH": -0.6}, "ωB97M-V_spin_on_the_centre": 1.01, "most_positive_proton": {"on": "O", "ωB97M-V_charge_e": 0.409, "B3LYP-D4_bond_length_Å": 0.969}, "ωB97M-V_levels_eV": {"highest filled": -6.878, "lowest empty": 0.678}, "ωB97M-V_dipole_D": 4.55, "ωB97M-V_SMD_solvation_energy_kJ_per_mol": -717.5, "B3LYP-D4_zero_point_energy_kJ_per_mol": 535.6, "symmetry_number": 1, "searched": {"relaxations by the learned potential": 264, "constitutions ranked by DFT": 40, "forms that DFT began to relax": 18}, "other_forms": [{"form": "[Ce(C₆H₄O₂)₂(OH)(H₂O)₂]²⁻", "spin": "doublet", "shape": "octahedral", "donors": {"phenolic O of C₆H₄O₂": 3, "H₂O": 2, "OH": 1}, "free_energy_above_it_with_no_outer_waters_kJ_per_mol": {"ωB97M-V": 15.6, "PBE0-D3(BJ)": 13.5, "r²SCAN-D4": 11.7, "LC-ωPBE-D3(BJ)": 16.9}}, {"form": "[Ce(C₆H₄O₂)₂(OH)]²⁻", "spin": "doublet", "shape": "square pyramidal", "donors": {"phenolic O of C₆H₄O₂": 4, "OH": 1}, "free_energy_above_it_with_no_outer_waters_kJ_per_mol": {"ωB97M-V": 0.5, "PBE0-D3(BJ)": -1.2, "r²SCAN-D4": 4.4, "LC-ωPBE-D3(BJ)": -3.8}}], "B3LYP-D4_harmonic_wavenumbers_cm⁻¹": "10i 14 21 25 38 50 58 67 77 99 144 160 173 178 183 189 199 234 244 305 314 340 400 420 431 473 478 511 513 584 585 586 587 604 607 748 751 760 762 792 794 846 860 864 870 884 925 930 967 970 1043 1043 1103 1103 1139 1140 1224 1225 1276 1281 1282 1284 1347 1350 1463 1463 1509 1511 1579 1604 1604 1606 1610 3148 3150 3153 3154 3164 3166 3179 3179 3206 3814 3824", "B3LYP-D4_atoms_Å": "Ce 0.000 0.000 0.000; O -1.440 0.997 -1.633; C -1.979 2.195 -1.395; C -2.961 2.772 -2.219; C -3.510 4.034 -1.931; C -3.079 4.739 -0.806; C -2.095 4.183 0.031; C -1.532 2.926 -0.239; O -0.588 2.368 0.530; H -3.295 2.211 -3.098; H -4.274 4.457 -2.591; H -3.500 5.721 -0.571; H -1.748 4.728 0.915; O 2.182 0.383 0.961; C 3.243 0.170 0.180; C 4.567 0.382 0.599; C 5.655 0.143 -0.260; C 5.427 -0.315 -1.559; C 4.110 -0.535 -2.001; C 3.010 -0.303 -1.161; O 1.742 -0.500 -1.540; H 4.737 0.741 1.620; H 6.675 0.317 0.095; H 6.266 -0.504 -2.235; H 3.920 -0.895 -3.018; O -0.855 0.787 2.583; O -0.872 -2.089 0.509; H -0.103 0.889 3.187; H -0.854 1.608 2.018; H -1.718 -2.316 0.920", "forms_compared_with_outer_waters": {"about": "Each is from its own search, and as DFT left it. Their free energies are by ωB97M-V and the learned potential's vibrations, and are unsure by about 10 kJ/mol. ", "forms": [{"form": "[Ce(C₆H₄O₂)₂(OH)(H₂O)]²⁻", "spin": "doublet", "shape": "octahedral", "donors": {"phenolic O of C₆H₄O₂": 4, "H₂O": 1, "OH": 1}, "free_energy_kJ_per_mol": 0}, {"form": "[Ce(C₆H₄O₂)₂(OH)(H₂O)]²⁻", "spin": "doublet", "shape": "pentagonal pyramidal", "donors": {"phenolic O of C₆H₄O₂": 4, "H₂O": 1, "OH": 1}, "free_energy_kJ_per_mol": 15}, {"form": "[Ce(C₆H₄O₂)₂(OH)(H₂O)₃]²⁻", "spin": "doublet", "shape": "capped octahedral", "donors": {"phenolic O of C₆H₄O₂": 3, "H₂O": 3, "OH": 1}, "free_energy_kJ_per_mol": 18}]}, "its_clusters_with_outer_waters": [{"hydrogen_bonds_given_to_the_outer_waters": 3, "hydrogen_bonds_taken_from_them": 10, "ωB97M-V_charge_on_them_e": -0.69, "B3LYP-D4_bonds_to_the_centre_Å": {"phenolic O of C₆H₄O₂": [2.397, 2.444, 2.446, 2.457], "OH": [2.389], "H₂O": [2.625]}, "ωB97M-V_chemical_potential_less_that_with_no_outer_waters_kJ_per_mol": -79.5}], "the_first_cluster's_B3LYP-D4_atoms_Å": "Ce 0.000 0.000 0.000; O -1.716 0.440 -1.683; C -2.065 1.712 -1.939; C -2.996 2.063 -2.927; C -3.336 3.408 -3.151; C -2.744 4.413 -2.382; C -1.810 4.078 -1.387; C -1.458 2.741 -1.153; O -0.576 2.368 -0.212; H -3.456 1.267 -3.519; H -4.064 3.662 -3.926; H -3.003 5.462 -2.550; H -1.342 4.857 -0.779; O 2.211 0.504 0.945; C 3.213 0.750 0.081; C 4.485 1.178 0.484; C 5.499 1.414 -0.460; C 5.243 1.220 -1.819; C 3.972 0.792 -2.240; C 2.948 0.553 -1.311; O 1.721 0.143 -1.663; H 4.675 1.325 1.551; H 6.485 1.748 -0.125; H 6.026 1.401 -2.561; H 3.760 0.640 -3.302; O -0.982 0.167 2.429; O -0.491 -2.321 -0.276; H -0.358 -0.154 3.125; H -1.112 1.141 2.565; H -1.009 -2.659 -1.025; O 1.521 -3.758 0.503; H 0.702 -3.253 0.171; H 1.174 -4.542 0.954; O -2.605 -3.089 -2.436; H -3.111 -2.484 -1.849; H -2.106 -2.467 -3.016; O 0.878 -0.842 4.155; H 0.659 -1.437 4.886; H 1.446 -1.362 3.521; O 2.484 -1.858 2.263; H 2.431 -1.019 1.735; H 2.145 -2.564 1.661; O -2.475 -2.099 1.546; H -1.733 -2.297 0.905; H -2.151 -1.293 1.995; O -1.207 -1.122 -3.817; H -0.261 -1.377 -3.721; H -1.380 -0.502 -3.057; O 2.400 1.457 3.424; H 1.881 0.788 3.912; H 2.375 1.124 2.479; O 1.191 3.823 3.165; H 1.439 4.432 3.876; H 1.662 2.963 3.352; O -3.760 -1.095 -0.773; H -3.037 -0.497 -1.103; H -3.423 -1.416 0.093; O 1.513 4.016 0.336; H 0.749 3.430 0.096; H 1.479 4.048 1.313; O 1.477 -1.788 -3.423; H 1.621 -1.056 -2.747; H 1.512 -2.609 -2.909; O -1.291 2.865 2.334; H -1.062 2.758 1.371; H -0.489 3.279 2.722"}], "run_times": ["a search by a learned potential (OrbMol-v2, with a cheap continuum), with single points by B3LYP-D4 in C-PCM water in PySCF (46 atoms): 4,316 s on 16 vCPUs (Intel Xeon).", "relaxation of the likeliest forms by B3LYP-D4 in C-PCM water, in PySCF, 7 runs (40 to 46 atoms): 2,737 to 11,192 s each on 32 vCPUs (AMD EPYC, Intel Xeon).", "a search by a learned potential (OrbMol-v2, with a cheap continuum), with single points and forces by B3LYP-D4 in C-PCM water in PySCF, 3 runs (45 to 46 atoms): 4,143 to 5,163 s each on 16 vCPUs (AMD EPYC).", "a search by a learned potential (OrbMol-v2, with a cheap continuum and a closed-shell stand-in for the centre), with single points by B3LYP-D4 in C-PCM water in PySCF (43 atoms): 4,716 s on 16 vCPUs (Intel Xeon).", "a search by a learned potential, with no result as it passed its time limit, 2 runs: 5,404 s each on 16 vCPUs (AMD EPYC).", "a search by a learned potential (OrbMol-v2, with a cheap continuum and a closed-shell stand-in for the centre), with single points and forces by B3LYP-D4 in C-PCM water in PySCF, 2 runs (45 to 46 atoms): 4,200 to 4,802 s each on 32 vCPUs (AMD EPYC, Intel Xeon).", "a search by a learned potential (OrbMol-v2, with a cheap continuum), with single points by B3LYP-D4 in C-PCM water in PySCF (3 atoms): 18 s on 8 vCPUs (AMD EPYC).", "relaxation of the likeliest forms by B3LYP-D4 in C-PCM water, in PySCF (3 atoms): 17 s on 4 vCPUs (AMD EPYC).", "vibrations by B3LYP-D4 in C-PCM water, in PySCF (3 atoms): 5 s on 4 vCPUs (AMD EPYC).", "def2-TZVPD single points in PySCF, in four functionals in SMD water, and in ωB97M-V also in C-PCM and a vacuum (3 atoms): 11 s on 4 vCPUs (AMD EPYC).", "def2-TZVPD single points in PySCF, in four functionals in SMD water, and in ωB97M-V also in C-PCM and a vacuum, 19 runs (30 to 40 atoms): 1,303 to 3,207 s each on 16 vCPUs (AMD EPYC, Intel Xeon).", "def2-TZVPD single points in PySCF, in four functionals in SMD water, and in ωB97M-V also in C-PCM and a vacuum, 2 runs (27 to 28 atoms): 1,698 to 2,197 s each on 8 vCPUs (AMD EPYC).", "vibrations by B3LYP-D4 in C-PCM water, in PySCF, 11 runs (27 to 37 atoms): 1,095 to 2,318 s each on 32 vCPUs (AMD EPYC, Intel Xeon).", "a search for forms with more bound waters by a learned potential (OrbMol-v2, with a cheap continuum), with single points by B3LYP-D4 in C-PCM water in PySCF, 2 runs (39 to 40 atoms): 615 to 1,142 s each on 16 vCPUs (AMD EPYC, Intel Xeon).", "a search of outer waters by a learned potential (OrbMol-v2, with a cheap continuum), 6 runs (66 to 76 atoms): 1,470 to 1,847 s each on 32 vCPUs (AMD EPYC, Intel Xeon).", "relaxation with outer waters by B3LYP-D4 in C-PCM water, in PySCF, 11 runs (66 to 76 atoms): 2,463 to 6,221 s each on 32 vCPUs (AMD EPYC, Intel Xeon).", "a search of outer waters by a learned potential (OrbMol-v2, with a cheap continuum), with a closed-shell stand-in for the centre, 6 runs (66 to 76 atoms): 1,672 to 3,370 s each on 32 vCPUs (AMD EPYC, Intel Xeon).", "def2-TZVPD single points in PySCF, in three functionals in SMD water, 6 runs (66 to 76 atoms): 1,827 to 2,593 s each on 60 vCPUs (AMD EPYC, Intel Xeon).", "relaxation with outer waters in PySCF, with no result as it ran out of memory: 672 s on 32 vCPUs (AMD EPYC).", "relaxation with outer waters by B3LYP-D4 in C-PCM water, in PySCF (76 atoms): 4,924 s on 60 vCPUs (Intel Xeon).", "vibrations with outer waters by B3LYP-D4 in C-PCM water, in PySCF, 20 runs (66 to 76 atoms): 2,747 to 5,866 s each on 32 vCPUs (AMD EPYC, Intel Xeon)."]}